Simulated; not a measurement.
{"formula": "AgNiF6", "space_group": "P2_1/c", "property": "effective masses", "method": {"name": "r²SCAN+U without spin–orbit coupling or phonons, as the bare bands' conductivity masses, averaged over each edge's carriers at 300 K", "program": "The DFT code and BoltzTraP2 26.3.1"}, "notes": ["A carrier's mass is the harmonic mean over directions.", "The distance to the next band is the least at one k-point, among the states within 0.1 eV of the edge.", "The moments are held in their order, which a real crystal may have lost at 300 K. Another order, even of nearly the same energy, can halve or double a heavy mass.", "Values are capped at 50 mₑ. A heavier mass is only rough, and the interpolation's noise can make it far too light.", "These masses can depend strongly on the U, and with the same U two codes differed by a quarter in one of our tests. Real carriers in such a crystal may hop as small polarons, which are left out.", "Coordinates of k are in the reciprocal axes of the conventional cell.", "The remaining notes are on the crystal's structure and ground state.", "r²SCAN+U can choose the wrong magnetic order, or give one to a crystal that really has none."], "caution": "Some of these results are doubtful; see the notes after them.", "structure": {"cell": {"a": 4.963, "b": 5.297, "c": 9.157, "beta": 124.58}, "sites": [["Ag", "2a", 0, 0, 0], ["Ni", "2d", 0.5, 0, 0.5], ["F", "4e", 0.1233, 0.1669, 0.433], ["F", "4e", 0.2788, 0.7, 0.436], ["F", "4e", 0.3862, 0.0362, 0.2601]], "relaxed_in": "r²SCAN+U (U = 2.4 eV on Ni)", "starting_structure": "a calculated one from the Alexandria database"}, "values": {"electron_mass_mₑ": 6.8, "electron_masses_by_direction_mₑ": {"along b": 3.0, "along a": 9.5, "normal to the ab plane": "over 50"}, "electron_density_of_states_mass_mₑ": 8.1, "effective_density_of_conduction_states_at_300_K_per_cm3": 5.7e+20, "conduction_bottom_at": "zone-boundary point k = (0, 0.5, 0)", "distance_to_the_next_conduction_band_of_its_spin_eV": 0.01, "hole_mass_mₑ": 1.3, "hole_masses_by_direction_mₑ": {"normal to the ab plane": 0.69, "along b": 2.4, "along a": 2.5}, "hole_density_of_states_mass_mₑ": 1.8, "effective_density_of_valence_states_at_300_K_per_cm3": 6.1e+19, "valence_top_at": "zone-boundary point k = (0.5, 0.5, −1)", "distance_to_the_next_valence_band_of_its_spin_eV": 0.53}, "ground_state": {"method": "r²SCAN+U", "program": "dft", "energy_above_hull_meV_per_atom": 34, "magnetic_order": "antiferromagnetic"}, "notes_on_the_results": {"notes": ["Electrons, whose edge lies at the zone-boundary point k = (0, 0.5, 0): 3.00 mₑ along b, 9.54 along a and 220 normal to the ab plane, with a harmonic mean of 6.78. Their density-of-states mass, with all bands and valleys, is 8.05 mₑ. At the edge's own wavevector, the next band of its spin lies 0.06 eV higher. Among the states within 0.1 eV of the edge, that vertical distance falls to about 0.01 eV.", "HSE06 puts the conduction bottom at zone-boundary point k = (0, 0, 0.5), so the electrons' masses may differ from these.", "The gap of these bands, 0.47 eV, is well under HSE06's, 1.80, but HSE06 can overstate the gaps of such compounds, so either may be the nearer.", "The real crystal may be a metal, without these band edges.", "A check of the slopes at some points suggests that the interpolation makes the electrons about 9% too heavy.", "The remaining notes are on the crystal's structure and ground state.", "Another structure of this formula, one built by analogy with a form of AgPdF₆, in space group P-1, lies 8 meV per atom below the crystal.", "Against the structure on which the magnetic orders were first compared, the lowest one's relaxation strains the crystal by up to 2.4% and shifts atoms by up to 0.08 Å.", "The crystal has moments on Ag, which has no U, and in our tests on such compounds the gap in r²SCAN+U was typically a third of HSE06's."], "on_the_method": {"known_error": "We have no test on magnets or on bands as narrow as its electrons', whose masses depend strongly on the functional and the U, and whose real carriers often hop as small polarons."}}, "run_times": {"this_property": ["r²SCAN+U single point with band energies, 6 runs (16 atoms, 200 k-points, spin-polarised): from 17 s (bands at 1 k-point) to 59 s (bands at 320 k-points) on 16 vCPUs (AMD EPYC), summing to 3.4 min.", "BoltzTraP2, band interpolation and Boltzmann transport (16 atoms, 10 bands, 654 irreducible k-points): 13 s on 4 vCPUs (AMD EPYC).", "Together these used 55 vCPU-minutes."]}}